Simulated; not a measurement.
{"formula": "BaZnCr2O8", "space_group": "R-3", "property": "electric field gradients and quadrupole couplings", "method": {"name": "r²SCAN", "program": "dft", "known_error": "In our tests on 74 crystals, 83 quadrupole couplings of various elements lay typically 10% from the measured ones, and within 25% four times in five, though small ones can be far off."}, "notes": ["The gradients are for atoms at rest. Vzz is the tensor's principal value of largest size. A coupling is the size of eQVzz/h, for the isotope's tabulated quadrupole moment Q (Stone, IAEA, INDC(NDS)-0833, 2021). A site's number counts its element's sites in the structure's order.", "The remaining notes are on the crystal's structure and ground state.", "In a chromate or an alkali metal's vanadate, the gap in r²SCAN can be too wide, as four were by 15 to 23% in our tests."], "structure": {"cell": {"a": 5.033, "c": 21.864}, "sites": [["Ba", "3a", 0, 0, 0], ["Zn", "3b", 0, 0, 0.5], ["Cr", "6c", 0, 0, 0.2437], ["O", "6c", 0, 0, 0.3188], ["O", "18f", 0.0143, 0.3613, 0.8889]], "relaxed_in": "r²SCAN", "starting_structure": "a calculated one from the Alexandria database"}, "values": {"sites": {"Ba": {"Vzz_1e21_V_per_m2": 1.91, "asymmetry": 0.0, "isotope": "137Ba", "quadrupole_coupling_size_MHz": 10.9, "highest_NQR_line_MHz": 5.45}, "Zn": {"Vzz_1e21_V_per_m2": -0.36, "asymmetry": 0.0, "Vzz_axis": "along c", "isotope": "67Zn", "quadrupole_coupling_size_MHz": 1.07, "highest_NQR_line_MHz": 0.321}, "Cr": {"Vzz_1e21_V_per_m2": 2.68, "asymmetry": 0.0, "isotope": "53Cr", "quadrupole_coupling_size_MHz": 9.71, "highest_NQR_line_MHz": 4.85}, "O1": {"Vzz_1e21_V_per_m2": 3.32, "asymmetry": 0.0, "isotope": "17O", "quadrupole_coupling_size_MHz": 2.06, "highest_NQR_line_MHz": 0.617}, "O2": {"Vzz_1e21_V_per_m2": 3.66, "asymmetry": 0.39, "isotope": "17O", "quadrupole_coupling_size_MHz": 2.27, "highest_NQR_line_MHz": 0.661}}}, "ground_state": {"method": "r²SCAN", "program": "dft", "energy_above_hull_meV_per_atom": 29, "magnetic_order": "none"}, "run_times": {"this_property": ["r²SCAN single point with electric field gradients (12 atoms, 256 k-points): 13 s on 4 vCPUs (AMD EPYC)."]}}